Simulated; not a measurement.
{"formula": "Rb2NiPd3F12", "space_group": "C2", "property": "refractive index and optical absorption", "method": {"name": "r²SCAN+U by independent particles, moved to HSE06's gap, without excitons, local fields, phonons or spin–orbit coupling", "program": "dft", "known_error": "We have no test on magnets, and in our tests on 54 other crystals with direct gaps over 1.2 eV, it missed the refractive index measured below the gap by 3% on average."}, "notes": ["The onsets share the error of HSE06's gap. In our tests on 44 magnetic insulators of 3d metals, HSE06 missed the measured gap, mostly an edge of absorption, by 0.7 eV on average, and was usually too wide.", "The remaining notes are on the crystal's structure and ground state.", "r²SCAN+U can choose the wrong magnetic order, or give one to a crystal that really has none."], "caution": "Some of these results are doubtful; see the notes after them.", "values": {"refractive_index_at_long_wavelengths": 1.77, "electronic_permittivity": 3.12, "refractive_index_at_589_nm": 1.91, "refractive_index_at_589_nm_by_polarisation": {"perpendicular to the ab plane": 1.78, "along a": 1.85, "along b": 2.09}, "birefringence_at_long_wavelengths": 0.169, "birefringence_at_589_nm": 0.309, "abbe_number": null, "onset_of_direct_absorption_at_1_per_μm_eV": 2.62, "onset_above_band_gap_eV": 0.12, "onset_of_direct_absorption_at_10_per_μm_eV": 2.96, "direct_absorption_at_589_nm_per_μm": 0, "efficiency_of_an_ideal_solar_cell_0.5_μm_thick_by_direct_absorption_percent": 10.1}, "structure": {"cell": {"a": 12.549, "b": 7.907, "c": 7.262, "beta": 125.13}, "sites": [["Rb", "4c", 0.1323, 0, 0.9107], ["Ni", "2a", 0, 0.5448, 0], ["Pd", "2b", 0, 0.5449, 0.5], ["Pd", "4c", 0.2496, 0.2956, 0.4987], ["F", "4c", 0.0903, 0.5514, 0.8524], ["F", "4c", 0.1157, 0.7383, 0.1855], ["F", "4c", 0.1185, 0.3553, 0.1839], ["F", "4c", 0.1304, 0.7583, 0.5891], ["F", "4c", 0.1331, 0.3356, 0.5931], ["F", "4c", 0.1715, 0.0455, 0.3932]], "relaxed_in": "r²SCAN+U (U = 2.4 eV on Ni)", "starting_structure": "a calculated one from the Alexandria database"}, "ground_state": {"method": "r²SCAN+U", "program": "dft", "energy_above_hull_meV_per_atom": 43, "magnetic_order": "antiferromagnetic", "kind_of_order_is_decided_in_this_method": false}, "notes_on_the_results": {"notes": ["Every transition is moved up by 1.67 eV, which makes the least direct gap 2.54 eV, as in HSE06. The band gap in HSE06 is 2.51 eV, and without phonons nothing is absorbed between the two.", "The transition across r²SCAN+U's least direct gap is forbidden or nearly so: its Kane energy 2|p|²/m is under 0.01 eV. No transition at that point up to 3.0 eV higher has a mean Kane energy of 1 eV.", "Some polarisation reaches 1 per μm at 2.57 eV, and at 2.68 eV all of them do, a spread of 0.11 eV. The first polarisation lies at 3° from c and the last along b, 90° apart.", "Up to 10 eV, the mean ε₂, smoothed by 0.1 eV, has 6 peaks, of which the lowest in energy and the most prominent are 4.7 at 3.2 eV, 1.3 at 3.9 eV, 1.3 at 5.0 eV and 2.0 at 7.0 eV.", "The mean index rises by 0.2235 from 656 to 486 nm, for an Abbe number of 4.1, which doesn't count, since the crystal absorbs at or near those wavelengths.", "Sunlight (AM1.5G) offers 6.1 mA/cm² above the band gap of 2.51 eV, of which a film 500 nm thick on a mirror, with no reflection at its front, absorbs 5.0. With only the radiative loss of a perfect absorber with that gap, a film's efficiency would be 10.1%. That is as uncertain as the absorption near the edge.", "The shift exceeds the gap that it corrects, so the strength of the absorption near the edge is uncertain. Where that absorption is strong, the index is uncertain too, even at long wavelengths. In a magnet one shift for all transitions is crude, and those within an ion's own shell, which colour many such crystals, are missing.", "The remaining notes are on the crystal's structure and ground state.", "The crystal's relaxation began in space group R-3m with 18 atoms in the primitive cell, and didn't keep that symmetry.", "The magnetic order is undecided, since the lowest states are too close to rank with confidence.", "Against the structure on which the magnetic orders were first compared, the lowest one's relaxation strains the crystal by up to 5.0% and shifts atoms by up to 0.33 Å.", "The crystal has moments on Pd, which has no U, and in our tests on such compounds the gap in r²SCAN+U was typically a third of HSE06's."]}, "run_times": {"this_property": ["HSE06 single point with band energies (36 atoms, 12 k-points, bands at 8 k-points, spin-polarised): 2.3 min on 32 vCPUs (Intel Xeon).", "r²SCAN+U single point with independent-particle optics (36 atoms, 72 k-points, 36-point k-mesh for the optics, 334 bands, k·p interpolation between the k-points, spin-polarised): 2.5 min on 16 vCPUs (AMD EPYC).", "r²SCAN+U single point with independent-particle optics (36 atoms, 72 k-points, 1 k-point for the optics, 88 empty bands, spin-polarised): 9.0 min on 16 vCPUs (Intel Xeon).", "Together these used 4.3 vCPU-hours."]}}